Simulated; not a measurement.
{"formula": "MgAl2SiN4", "space_group": "I-42m", "property": "band gap", "method": {"name": "HSE06, without phonons or spin–orbit coupling, but for the values that name the coupling", "program": "dft"}, "notes": ["Coordinates of k are in the reciprocal axes of the conventional cell."], "structure": {"cell": {"a": 4.466, "c": 8.416}, "sites": [["Mg", "2a", 0, 0, 0], ["Al", "4d", 0, 0.5, 0.25], ["Si", "2b", 0, 0, 0.5], ["N", "8i", 0.221, 0.221, 0.3737]], "relaxed_in": "r²SCAN", "starting_structure": "a calculated one from the Alexandria database"}, "values": {"band_gap_eV": 4.48, "gap_type": "indirect", "valence_top_at": "zone-boundary point k = (0.5, 0.5, 0)", "conduction_bottom_at": "Γ", "least_direct_gap_eV": 4.69, "least_direct_gap_at": "Γ", "band_gap_with_spin_orbit_eV": 4.48}, "ground_state": {"method": "r²SCAN", "program": "dft", "energy_above_hull_meV_per_atom": 42, "band_gap_eV": 3.81, "magnetic_order": "none"}, "notes_on_the_results": {"notes": ["Spin–orbit coupling doesn't change the gap in r²SCAN on this structure, and so is taken not to change HSE06's."], "on_the_method": {"known_error": "In our tests on crystals other than halides to which it gave 4 to 6 eV, HSE06 missed 14 measured band gaps by 0.4 eV on average, nearly always too narrow, and 28 edges of absorption by as much, either way."}}, "run_times": {"this_property": ["HSE06 single point with band energies (8 atoms, 75 k-points, bands at 4 k-points): 11 s on 16 vCPUs (Intel Xeon).", "r²SCAN+SOC single point with band energies (8 atoms, 5×5×5 k-mesh, with a search for the band edges): 15 s on 16 vCPUs (Intel Xeon).", "Together these used 6.9 vCPU-minutes.", "Of these, the runs added for a study of the band edges with spin–orbit coupling used 4.0 vCPU-minutes."]}}